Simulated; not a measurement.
{"formula": "IrO2F", "space_group": "Cc", "property": "lattice thermal conductivity", "of": {"temperature_K": 600}, "method": {"name": "the phonons' Boltzmann equation with three-phonon, four-phonon and isotope scattering but none by electrons, and wave-like tunnelling between branches, on forces from r²SCAN", "program": "The DFT code, phono3py 4.13 and FourPhonon 1.3, with our own scripts for the force constants", "known_error": "In our test on six metals, against the lattice's part in published calculations that have the electrons' scattering, three came within 15% and three were about 2 to 4 times too high, and four carbides and nitrides that we checked for their high values were 4 to 9 times too high."}, "notes": ["The crystal is taken as perfectly ordered, and any mixing of its elements on one kind of site, as in a solid solution, would usually lower the conductivity, and greatly if their masses differ widely.", "The conductivity is a mean over directions, for the perfect lattice as it is at 0 K, whether or not that survives to this temperature.", "The force constants were fitted to the forces in 178 randomly displaced supercells, without the long-range forces of Born charges, which need a gap.", "In r²SCAN the crystal has no gap, or one of under 0.1 eV. Heat that electrons carry, which is most of a good metal's, is left out, and so is their scattering of phonons. In our test, InAs, InSb and black phosphorus, whose calculated gaps are under 0.1 eV, came within 13% of their measured conductivities. Cu, TiC and θ-TaN came within 15% of the lattice's part in published calculations that have that scattering, but W was 4 times as high. Al was about 2 to 3.5 times as high as published even without it. TiN, HfN, TaC and NbC, which were checked for their high values, were 4 to 9 times as high as published lattice parts.", "The strongest bonds set the cubic forces' share, which says little of a loosely held atom.", "The carriers' medians are weighted by the heat that each mode carries, and that of the free path needn't be the product of the other two. These medians follow whichever modes still carry the heat, so more scattering can raise them.", "Branches are counted from the lowest at each wavevector.", "The phonons' mesh has 1,386 wavevectors, and a listed mode's share of the heat is that of all its equivalent wavevectors together. The modes nearest Γ also stand for the longer waves that the mesh misses, so their shares, and those of the lowest frequencies, depend on the mesh.", "Tunnelling between branches is in the conductivity, and is left out of the shares of the heat and of the medians.", "An element's sites are numbered in the order in which the structure lists them.", "The heat capacity and the diffusivity too are the vibrations' alone.", "The supercells' electrons are smeared by 0.2 eV, which weakens any anomaly that comes from the Fermi surface.", "Wavevectors q are in the reciprocal axes of the conventional cell.", "The values leave out spin–orbit coupling."], "caution": "The crystal's structure or ground state is in some doubt; see the notes after the results.", "structure": {"cell": {"a": 8.329, "b": 4.998, "c": 5.238, "beta": 122.53}, "sites": [["Ir", "4a", 0, 0.2225, 0], ["O", "4a", 0.0599, 0.0965, 0.7184], ["O", "4a", 0.2394, 0.3669, 0.2475], ["F", "4a", 0.4192, 0.0779, 0.7555]], "relaxed_in": "r²SCAN", "starting_structure": "a guess, made by putting other elements into another crystal's structure, and relaxing or resizing it with learned potentials"}, "values": {"conductivity_W_per_m_K": 9.4, "conductivity_by_axis_W_per_m_K": {"a": 8.8, "b": 8.1, "c": 11}, "principal_conductivities_W_per_m_K": [8.1, 8.7, 11], "isotopically_pure_conductivity_W_per_m_K": 9.4, "conductivity_in_100_nm_grains_W_per_m_K": 6.8, "conductivity_by_axis_within_one_100_nm_grain_W_per_m_K": {"a": 6.1, "b": 6.1, "c": 8.1}, "frequency_below_which_heat_is_carried_in_100_nm_grains_cm-1": {"50%": 82, "90%": 171}, "percent_of_heat_by_the_lowest_three_branches_in_100_nm_grains": 87, "lattice_thermal_diffusivity_mm2_per_s": 2.8, "isochoric_heat_capacity_MJ_per_m3_K": 3.32, "heat_carriers": {"median_free_path_nm": 26, "median_speed_km_per_s": 3.3, "median_lifetime_ps": 7.4, "percent_of_heat_capacity_that_carries_half_the_heat": 1.8}, "frequency_below_which_heat_is_carried_cm-1": {"50%": 72, "90%": 137}, "percent_of_heat_by_frequency_cm-1": {"0 to 20": 6, "20 to 40": 16, "40 to 60": 19, "60 to 80": 17, "80 to 100": 18, "100 to 120": 11, "120 to 140": 3, "140 to 160": 1, "160 to 180": 4, "180 to 200": 2, "over 200": 4}, "percent_of_heat_by_branch": {"1": 36, "2": 34, "3": 20, "4": 2, "5": 2, "6": 2, "7 to 24": 4}, "modes_that_carry_the_most_heat": [{"branch": 1, "at": "q = (1/7, 0, −1/9)", "equivalent_wavevectors": 2, "frequency_cm-1": 18, "speed_km_per_s": 3.8, "lifetime_ps": 79, "percent_of_heat": 1.6}, {"branch": 2, "at": "q = (1/7, 1/11, −1/9)", "equivalent_wavevectors": 4, "frequency_cm-1": 22, "speed_km_per_s": 3.4, "lifetime_ps": 56, "percent_of_heat": 1.5}, {"branch": 2, "at": "q = (1/7, 0, 0)", "equivalent_wavevectors": 2, "frequency_cm-1": 19, "speed_km_per_s": 2.8, "lifetime_ps": 140, "percent_of_heat": 1.4}, {"branch": 1, "at": "q = (1/7, 1/11, −1/9)", "equivalent_wavevectors": 4, "frequency_cm-1": 16, "speed_km_per_s": 2.7, "lifetime_ps": 77, "percent_of_heat": 1.3}, {"branch": 2, "at": "q = (0, 1/11, 1/9)", "equivalent_wavevectors": 4, "frequency_cm-1": 38, "speed_km_per_s": 5.3, "lifetime_ps": 19, "percent_of_heat": 1.2}, {"branch": 3, "at": "q = (1/7, 1/11, −1/9)", "equivalent_wavevectors": 4, "frequency_cm-1": 50, "speed_km_per_s": 5.2, "lifetime_ps": 17, "percent_of_heat": 1.1}, {"branch": 2, "at": "q = (1/7, 1/11, 0)", "equivalent_wavevectors": 4, "frequency_cm-1": 29, "speed_km_per_s": 3.3, "lifetime_ps": 43, "percent_of_heat": 1.0}, {"branch": 3, "at": "q = (1/7, 1/11, 0)", "equivalent_wavevectors": 4, "frequency_cm-1": 44, "speed_km_per_s": 5.9, "lifetime_ps": 12, "percent_of_heat": 0.9}], "heat_capacity_weighted_anharmonic_linewidth_percent_of_frequency": 2.9, "cubic_forces_at_classical_thermal_displacements_percent_of_harmonic": 22, "four_phonon_percent_of_heat_carrying_phonons_scattering": 8, "tunnelling_percent_of_conductivity": 3}, "ground_state": {"method": "r²SCAN", "program": "dft", "energy_above_hull_meV_per_atom": 54, "magnetic_order": "none"}, "notes_on_the_results": {"notes": ["The direction of the lowest principal value lies along b.", "The conductivity would be 9% higher without four-phonon scattering, and 1% lower in the relaxation-time approximation.", "Our own correction for the longest sound waves, which phono3py's mesh samples poorly, gives 8% of the conductivity.", "The grains' walls are taken to scatter every phonon. The conductivity in grains includes 0.30 W/(m K) of tunnelling, which was calculated again with the walls' scattering added to the modes' widths. The values by axis within one grain include tunnelling.", "Tunnelling isn't calculated again for the mean values without four-phonon scattering and with one isotope of each element, but is held at 0.29 W/(m K).", "By the fitted force constants, the lowest optical mode at Γ is 190 cm⁻¹, with 57% of its kinetic energy on O (43% on O2 and 15% on O1) and 39% on F; and the lowest mode of the waves that double the cell, at the zone-boundary point q = (1, 0, 0), is 70 cm⁻¹, moving the atoms mostly along c, with 85% of its kinetic energy on Ir. A mode can be low because its atoms are heavy, so these shares needn't show which atom is held most loosely.", "A separate calculation of its harmonic spectrum, by frozen waves, found no imaginary mode at its own wavevectors.", "The remaining notes are on the crystal's structure and ground state.", "The ground state's bands, in r²SCAN, touch or overlap only slightly, and that functional can close a real gap.", "Spin–orbit coupling takes the ground state's density of states at the Fermi level from 0.14 to 0.28 per eV per atom."]}, "run_times": {"this_property": ["Drawing of randomly displaced supercells: 1 s on 4 vCPUs (AMD EPYC).", "r²SCAN single point, 182 runs: from 5 s (24 atoms, 60 k-points) to 37 s (40 atoms, 98 k-points) on 16 vCPUs, summing to 40 min.", "phono3py and FourPhonon, phonon Boltzmann transport with three-phonon scattering and randomly sampled four-phonon processes, after a fit of force constants to given forces (8 atoms, 1,386 three-phonon q-points): 6.1 min on 16 vCPUs (Intel Xeon).", "Together these used 12 vCPU-hours."]}}